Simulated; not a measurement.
{"formula": "Pd3Pt2Sn2", "space_group": "C2/m", "property": "electric field gradients and quadrupole couplings", "method": {"name": "r²SCAN", "program": "our DFT code", "known_error": "These runs use's own PAW data, which differ from the ground state's."}, "notes": ["The gradients are for atoms at rest. Vzz is the tensor's principal value of largest size. A coupling is the size of eQVzz/h, for the isotope's tabulated quadrupole moment Q (Stone, IAEA, INDC(NDS)-0833, 2021). A site's number counts its element's sites in the structure's order.", "Spin–orbit coupling is left out, which can move the gradients at and beside Pt and Sn. In our tests it moved some heavy elements' by next to nothing, and Bi's in Bi₂Se₃ by over half.", "We haven't compared a gradient at Pt with measurement, so the known error doesn't cover it."], "caution": "Some of these results are doubtful; see the notes after them.", "values": {"sites": {"Pd1": {"Vzz_1e21_V_per_m2": -7.51, "asymmetry": 0.86, "isotope": "105Pd", "quadrupole_coupling_size_MHz": 120, "highest_NQR_line_MHz": 32.4}, "Pd2": {"Vzz_1e21_V_per_m2": -2.33, "asymmetry": 0.54, "isotope": "105Pd", "quadrupole_coupling_size_MHz": 37.1, "highest_NQR_line_MHz": 10.6}, "Pt": {"Vzz_1e21_V_per_m2": 10.5, "asymmetry": 0.07, "Vzz_axis": "at 57° to its shortest bond (to Sn)"}, "Sn": {"Vzz_1e21_V_per_m2": 8.19, "asymmetry": 0.09}}}, "structure": {"cell": {"a": 8.776, "b": 4.115, "c": 6.655, "beta": 103.14}, "sites": [["Pd", "2a", 0, 0, 0], ["Pd", "4i", 0.1312, 0, 0.4287], ["Pt", "4i", 0.4025, 0, 0.2476], ["Sn", "4i", 0.3009, 0, 0.8164]], "relaxed_in": "r²SCAN", "starting_structure": "a calculated one from the Alexandria database"}, "ground_state": {"method": "r²SCAN", "program": "our DFT code", "energy_above_hull_meV_per_atom": 77, "magnetic_order": "none"}, "notes_on_the_results": {"notes": ["By Löwdin's projections in our DFT code, Pt's d orbitals hold 9.13 electrons, and dxy + dx²−y² − (dxz + dyz)/2 − dz² is +0.01, with z along the axis of Vzz. These counts move charge from anions to cations, so they compare only between sites with like neighbours, and to about 0.03 electron. A positive imbalance makes Vzz more positive, but uneven p orbitals, which aren't counted, often outweigh it.", "The gradient at Pd1, Pd2 and Pt is what is left of large parts that cancel. In our repeats of gradients over 0.3 × 10²¹ V/m² that passed our other checks, our DFT code's and VASP's sizes differed by over a quarter at 3 of 36 sites of Pd.", "At Pd1, Pd2 and Sn, a coarser mesh of k-points may change the gradient by up to a quarter, or by 0.04 × 10²¹ V/m² where it is small.", "Where the asymmetry is near 1, Vzz's sign and axis say little."]}, "run_times": {"this_property": ["Our DFT code, r²SCAN single point with electric field gradients (7 atoms, 3,520 k-points): 48 s on 16 vCPUs (Intel Xeon).", "Our DFT code, r²SCAN single point with electric field gradients on a coarser k-mesh as a check (7 atoms, 1,600 k-points): 2.9 min on 4 vCPUs (Intel Xeon).", "Our DFT code, r²SCAN single point (7 atoms, 784 k-points): 16 s on 16 vCPUs (AMD EPYC).", "Together these used 29 vCPU-minutes."]}}